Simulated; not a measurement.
{"formula": "PdSe2", "space_group": "Pbca", "property": "relaxed structure and ground state", "method": {"name": "SCAN", "program": "VASP 6.6.1", "in_general": "The crystal is relaxed with density functional theory in VASP, a plane-wave PAW code, using SCAN, a meta-GGA functional, with spin. DFT starts from a learned potential's guess (PET-MAD or PET-OMat) where that lies near the starting structure, and from the starting structure too where the guess goes far. A few collinear magnetic orders are tried wherever a moment survives, and the relaxation keeps the starting symmetry unless such an order lowers it. All this is at 0 K, for perfectly ordered crystals, without zero-point energy, spin–orbit coupling, a Hubbard U or long-range dispersion forces. VASP gives the energies, forces and stresses, and our own optimiser moves the atoms and the cell, with the stress corrected for the finite cutoff."}, "structure": {"cell": {"a": 5.734, "b": 5.873, "c": 8.153}, "sites": [["Pd", "4a", 0, 0, 0], ["Se", "8c", 0.1117, 0.1193, 0.4111]], "relaxed_in": "SCAN", "starting_structure": "a measured one from the Crystallography Open Database", "before_relaxation": {"space_group": "Pbca", "cell": {"a": 5.72, "b": 5.8, "c": 7.67}, "sites": [["Pd", "4a", 0, 0, 0], ["Se", "8c", 0.11, 0.12, 0.41]]}}, "values": {"volume_Å3_per_atom": 22.88, "density_g_per_cm3": 6.39, "formation_energy_eV_per_atom": -0.322, "band_gap_eV": 0.43, "least_direct_gap_eV": 0.97, "magnetic_order": "none"}, "measured": ["Measured at an unlisted temperature: a = 5.720 Å, b = 5.800 Å and c = 7.670 Å (Naturwissenschaften 44, 229, 1957; COD 1539273). The relaxed volume is 7.9% larger. In the measured cell, the relaxed fractional coordinates put every atom within 0.02 Å of its measured place."], "notes_on_the_results": {"notes": ["Relaxed PdSe₂: space group Pbca, 12 atoms in the primitive cell, 22.88 Å³ per atom, 6.39 g/cm³", "Neighbours: Pd has 6 Se (4 at 2.44 and 2 at 3.48 Å) [PdSe₄ square, angles 86 to 94°; 2 more Se at 3.65 Å]. Se has 1 Se at 2.39 Å and 3 Pd (2 at 2.44 and 1 at 3.48 Å).", "The strongest bonds, judged by their lengths, form layers, and the shortest contact between those is Pd–Se at 3.48 Å.", "Formation energy: −0.322 eV per atom, from fcc Pd (space group Fm-3m, ferromagnetic in SCAN, unlike the real metal) and trigonal Se (space group P3_121).", "Magnetism: no moments survive from a start with parallel spins.", "Band gap (SCAN): 0.43 eV, indirect, from Γ to a point near k = (0.34, 0.43, 0.03). The least direct gap is 0.97 eV, at a point near k = (0.29, 0, 0). Here k is in the reciprocal axes of the conventional cell."]}, "run_times": {"this_calculation": ["VASP, SCAN single point (12 atoms, 24 k-points, spin-polarised, light settings): 3.1 min on 4 vCPUs (Intel Xeon).", "VASP, SCAN single point (12 atoms, 128 k-points): 4.7 min on 16 vCPUs (AMD EPYC).", "The learned potential PET-OMat, finite-difference Hessian to precondition DFT's relaxation, 2 runs (12 atoms): 11 s each on 4 vCPUs (AMD EPYC).", "VASP, SCAN relaxation, 2 runs (12 atoms): 3.7 min (72 k-points, 3 steps) and 4.2 min (36 k-points, 5 steps) on 16 vCPUs (Intel Xeon).", "VASP, SCAN single point with band energies (12 atoms, 72 k-points, bands at 166 k-points): 7.8 min on 16 vCPUs (Intel Xeon).", "Together these used 5.7 vCPU-hours."]}}